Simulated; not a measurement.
{"formula": "C15H11IO2S", "space_group": "P-1", "property": "relaxed structure and formation energy", "method": {"name": "r²SCAN+rVV10", "program": "dft", "known_error": "On molecular and organic crystals with hydrogen in our tests, none with a Hubbard U, it put 14 formation energies 0.1 eV per atom below their measured enthalpies, and made volumes 5% too small, on average. Its competing phases and elements may have used any of our builds. Put on one zero, their energies agreed within 0.13 meV per atom in nine of ten, but about one magnetic run in fifty ended in another state."}, "notes": ["The values with spin–orbit coupling rest on a further run, with no atom moved. All the others leave it out.", "The hull is built from a list of measured and predicted phases of these elements, in the same method. Most of those were relaxed by a learned potential and then loosely by DFT, which in a few left the potential's cell as it was.", "The formation energy leaves out zero-point energy, which matters with so much hydrogen.", "The cohesive energy is relative to free atoms, and not to free molecules.", "An organic compound can lie far above the hull and still keep, since its bonds change only over high barriers.", "The groups are judged by their atoms' distances, and leave out bonds to metals.", "A label such as C1 counts that element's sites, in the structure's order.", "The formation energy is relative to graphite, H₂ molecules, O₂ molecules, orthorhombic S₈ and solid I₂.", "Our list of phases has no other structure of this formula, so none was compared.", "In a crystal of molecules, the gap in r²SCAN+rVV10 was typically 35 to 45% narrower than by G₀W₀ in our tests."], "values": {"formation_energy_eV_per_atom": -0.054, "energy_above_hull_meV_per_atom": 240, "cohesive_energy_eV_per_atom": 5.11, "band_gap_eV": 2.8, "gap_is_direct": false, "least_direct_gap_eV": 2.82, "density_g_per_cm3": 1.93, "volume_Å3_per_atom": 10.93, "magnetic_order": "none", "formation_energy_with_spin_orbit_eV_per_atom": -0.053, "band_gap_with_spin_orbit_eV": 2.79, "least_direct_gap_with_spin_orbit_eV": 2.82, "covalent_groups_of_non_metals_per_formula_unit": {"C15H11IO2S": 1}, "dimensions_of_bonding": 0, "is_polar": false, "nearest_neighbours_Å": {"C–H": 1.08, "C–O": 1.37, "C–C": 1.38, "O–S": 1.5, "C–I": 2.1}, "neighbours": {"C1, C2, C4, C5, C7, C11, C13 and C15": "1 H at 1.08 Å and 2 C at 1.38 to 1.40 Å (C–C–C 116 to 120°)", "C3": "3 H at 1.09 Å and 1 S at 1.80 Å", "C6 and C10": "3 C at 1.40 to 1.45 Å", "C8 and C12": "1 O at 1.37 Å and 2 C at 1.38 to 1.45 Å", "C9": "2 C at 1.38 and 1.44 Å (107° apart) and 1 S at 1.77 Å", "C14": "2 C at 1.39 and 1.40 Å (123° apart) and 1 I at 2.10 Å", "H1, H2, H3, H4, H5, H6, H7, H8, H9, H10 and H11": "1 C at 1.08 to 1.09 Å", "O1": "1 S at 1.50 Å", "O2": "2 C at 1.37 Å (107° apart)", "S": "1 O at 1.50 Å and 2 C at 1.77 and 1.80 Å", "I": "1 C at 2.10 Å"}, "lowest_mixture_of_other_formulas": [{"formula": "C", "share_of_atoms": 0.447}, {"formula": "CH4", "space_group": "I-43m", "share_of_atoms": 0.264, "formation_energy_eV_per_atom": -0.258, "structure_is_from": "the Materials Project"}, {"formula": "(H3O)I·2H2O", "space_group": "Cc", "share_of_atoms": 0.244, "formation_energy_eV_per_atom": -0.923, "structure_is_by_analogy": true}, {"formula": "S", "share_of_atoms": 0.033}, {"formula": "I2", "share_of_atoms": 0.011}], "energy_above_that_mixture_meV_per_atom": 240}, "structure": {"cell": {"a": 7.71, "b": 8.233, "c": 11.096, "alpha": 93.54, "beta": 92.92, "gamma": 110.6}, "sites": [["C", "2i", 0.02, 0.2062, 0.376], ["C", "2i", 0.0078, 0.7743, 0.8392], ["C", "2i", 0.0019, 0.6949, 0.1888], ["C", "2i", 0.0808, 0.294, 0.2743], ["C", "2i", 0.1304, 0.9507, 0.6362], ["C", "2i", 0.1604, 0.931, 0.8522], ["C", "2i", 0.2209, 0.0192, 0.7491], ["C", "2i", 0.2527, 0.0038, 0.9702], ["C", "2i", 0.2673, 0.935, 0.0785], ["C", "2i", 0.3726, 0.0783, 0.1646], ["C", "2i", 0.4255, 0.5892, 0.7283], ["C", "2i", 0.4173, 0.226, 0.0994], ["C", "2i", 0.4295, 0.0977, 0.2878], ["C", "2i", 0.471, 0.7349, 0.6613], ["C", "2i", 0.482, 0.6072, 0.8509], ["H", "2i", 0.0457, 0.2922, 0.0818], ["H", "2i", 0.049, 0.4374, 0.7834], ["H", "2i", 0.047, 0.7906, 0.2672], ["H", "2i", 0.0904, 0.2607, 0.4644], ["H", "2i", 0.1046, 0.282, 0.8686], ["H", "2i", 0.1998, 0.4142, 0.282], ["H", "2i", 0.1802, 0.0187, 0.557], ["H", "2i", 0.3417, 0.1385, 0.7585], ["H", "2i", 0.35, 0.4608, 0.6841], ["H", "2i", 0.3977, -0.013, 0.3413], ["H", "2i", 0.4527, 0.4942, 0.9022], ["O", "2i", 0.3424, 0.6935, 0.1927], ["O", "2i", 0.3431, 0.1813, 0.9824], ["S", "2i", 0.1992, 0.7118, 0.1034], ["I", "2i", 0.3927, 0.6989, 0.4746]], "relaxed_in": "r²SCAN+rVV10", "before_relaxation": {"source": "a measured one from the Crystallography Open Database", "space_group": "P-1", "cell": {"a": 8.15, "b": 8.182, "c": 11.201, "alpha": 93.58, "beta": 92.94, "gamma": 112.2}, "sites": [["C", "2i", 0.0082, 0.1868, 0.3684], ["C", "2i", 0.0103, 0.7934, 0.8442], ["C", "2i", 0.0138, 0.7043, 0.192], ["C", "2i", 0.0773, 0.2714, 0.2686], ["C", "2i", 0.1483, 0.9625, 0.6438], ["C", "2i", 0.1682, 0.9426, 0.8576], ["C", "2i", 0.2374, 0.0284, 0.7561], ["C", "2i", 0.2601, 0.0136, 0.9761], ["C", "2i", 0.2736, 0.9433, 0.0814], ["C", "2i", 0.3803, 0.0883, 0.168], ["C", "2i", 0.4178, 0.5753, 0.7237], ["C", "2i", 0.4253, 0.239, 0.1059], ["C", "2i", 0.4378, 0.106, 0.2899], ["C", "2i", 0.4628, 0.7248, 0.6587], ["C", "2i", 0.4743, 0.5916, 0.8444], ["H", "2i", 0.0377, 0.2645, 0.0873], ["H", "2i", 0.0428, 0.4157, 0.783], ["H", "2i", 0.0584, 0.7892, 0.2631], ["H", "2i", 0.0683, 0.2311, 0.4456], ["H", "2i", 0.0735, 0.2666, 0.8564], ["H", "2i", 0.1846, 0.3737, 0.2773], ["H", "2i", 0.1949, 0.02, 0.5748], ["H", "2i", 0.3446, 0.1308, 0.7642], ["H", "2i", 0.348, 0.4616, 0.6848], ["H", "2i", 0.4096, 0.006, 0.3352], ["H", "2i", 0.4456, 0.4918, 0.8901], ["O", "2i", 0.3295, 0.6901, 0.1889], ["O", "2i", 0.3514, 0.1954, 0.989], ["S", "2i", 0.195, 0.7151, 0.1046], ["I", "2i", 0.3808, 0.6894, 0.4749]]}}, "measured": ["Measured at 173 K: a = 8.150 Å, b = 8.182 Å, c = 11.201 Å, α = 93.58°, β = 92.94° and γ = 112.20° (Choi et al., Acta Crystallographica E, 2007; COD 2215311). The relaxed volume is 4.6% smaller. In the measured cell, the relaxed fractional coordinates put every atom but H within 0.19 Å of its measured place, and every H within 0.31 Å. A measured place of H is often rough, above all where it was found with X-rays, which hardly see H and put it too near the atom that it is bonded to."], "notes_on_the_results": {"notes": ["DFT reaches this structure both by itself and after a learned potential has taken the relaxation's first steps. No distortion of lower symmetry was looked for, except any that an order of spins or orbitals brings, so the crystal may be unstable against one.", "The strongest bonds, judged by their lengths, form separate C₁₅H₁₁O₂SI groups, and the shortest contact between those is H–H at 2.24 Å. Between atoms other than H it is O–O at 3.11 Å.", "No moments survive from a start with parallel spins.", "The band gap is indirect, from a point near k = (0.4, −0.23, 0.17) to the zone-boundary point k = (0.5, 0, 0). At their nearest, the two edges' k-points lie 0.25 Å⁻¹ apart. The least direct gap lies at the zone-boundary point k = (0.5, 0, 0). Here k is in the reciprocal axes of the conventional cell."]}, "run_times": {"relaxation_and_ground_state": ["The learned potential PET-MAD, first guess at the structure, which DFT may not use (60 atoms): 26 s on 4 vCPUs (Intel Xeon).", "r²SCAN+rVV10 single point, 3 runs (60 atoms): from 10 s to 13 s (both of those: 18 k-points, spin-polarised) on 16 vCPUs, summing to 35 s.", "r²SCAN+rVV10 relaxation, 5 runs (60 atoms): from 9 s (18 k-points, 2 steps) to 35 s (18 k-points, 15 steps) on 16 vCPUs (AMD EPYC), summing to 1.7 min.", "r²SCAN+rVV10 single point with band energies, 2 runs (60 atoms, 18 k-points): 53 s (bands at 66 k-points) and 65 s (bands at 36 k-points) on 16 vCPUs (Intel Xeon).", "r²SCAN+rVV10+SOC single point with band energies (60 atoms, 12 k-points, bands at 14 k-points): 20 s on 16 vCPUs (AMD EPYC).", "Together these used 75 vCPU-minutes."]}}